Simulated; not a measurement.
{"formula": "V15MoFe4", "space_group": "P4/mmm", "property": "electric field gradients and quadrupole couplings", "method": {"name": "r²SCAN", "program": "dft", "known_error": "In our tests on 74 crystals, none a known magnet or with a U, 83 quadrupole couplings lay typically 10% from the measured ones, but small ones can be far off, and in four salts with nearly degenerate d orbitals Fe's Mössbauer splittings were mostly 1.6 to 3 times too large."}, "notes": ["The gradients are for atoms at rest. Vzz is the tensor's principal value of largest size. A coupling is the size of eQVzz/h, for the isotope's tabulated quadrupole moment Q (Stone, IAEA, INDC(NDS)-0833, 2021). A site's number counts its element's sites in the structure's order.", "The gradients are those of the magnetic state, whose order, uneven filling of the orbitals or slight distortion can give a site a gradient or an asymmetry that the structure's symmetry forbids. Where it makes a site's atoms differ, the largest is given. An NQR line leaves out the hyperfine field of that order, which would split it.", "The remaining notes are on the crystal's structure and ground state.", "r²SCAN puts the magnetic metals Cr, Fe and Co too low in energy beside many of their compounds, so one that has been made can seem unstable, most of all where that element is among its competing phases.", "r²SCAN can give a metal moments that are too large, or that the real one lacks, and can choose the wrong order."], "caution": "Some of these results are doubtful; see the notes after them.", "structure": {"cell": {"a": 4.171, "c": 14.827}, "sites": [["V", "1a", 0, 0, 0], ["V", "2e", 0, 0.5, 0.5], ["V", "2g", 0, 0, 0.2017], ["V", "2g", 0, 0, 0.4007], ["V", "4i", 0, 0.5, 0.1035], ["V", "4i", 0, 0.5, 0.3013], ["Mo", "1c", 0.5, 0.5, 0], ["Fe", "2h", 0.5, 0.5, 0.2028], ["Fe", "2h", 0.5, 0.5, 0.4004]], "relaxed_in": "r²SCAN", "starting_structure": "a calculated one from the Alexandria database"}, "values": {"sites": {"V1": {"Vzz_1e21_V_per_m2": -0.38, "asymmetry": 0.0, "Vzz_axis": "along c", "isotope": "51V", "quadrupole_coupling_size_MHz": 0.48, "highest_NQR_line_MHz": 0.103}, "V2": {"Vzz_1e21_V_per_m2": 0.46, "asymmetry": 0.8, "Vzz_axis": "at right angles to c", "isotope": "51V", "quadrupole_coupling_size_MHz": 0.576, "highest_NQR_line_MHz": 0.115}, "V3": {"Vzz_1e21_V_per_m2": -2.1, "asymmetry": 0.0, "Vzz_axis": "along c", "isotope": "51V", "quadrupole_coupling_size_MHz": 2.64, "highest_NQR_line_MHz": 0.566}, "V4": {"Vzz_1e21_V_per_m2": -2.26, "asymmetry": 0.0, "Vzz_axis": "along c", "isotope": "51V", "quadrupole_coupling_size_MHz": 2.84, "highest_NQR_line_MHz": 0.608}, "V5": {"Vzz_1e21_V_per_m2": 0.22, "asymmetry": 0.81, "Vzz_axis": "along c", "isotope": "51V", "quadrupole_coupling_size_MHz": 0.279, "highest_NQR_line_MHz": 0.055}, "V6": {"Vzz_1e21_V_per_m2": -0.38, "asymmetry": 0.29, "Vzz_axis": "along c", "isotope": "51V", "quadrupole_coupling_size_MHz": 0.481, "highest_NQR_line_MHz": 0.102}, "Mo": {"Vzz_1e21_V_per_m2": 5.65, "asymmetry": 0.0, "isotope": "95Mo", "quadrupole_coupling_size_MHz": 3.01, "highest_NQR_line_MHz": 0.902}, "Fe1": {"Vzz_1e21_V_per_m2": 1.99, "asymmetry": 0.0}, "Fe2": {"Vzz_1e21_V_per_m2": 3.2, "asymmetry": 0.0}}}, "ground_state": {"method": "r²SCAN", "program": "dft", "energy_above_hull_meV_per_atom": 24, "magnetic_order": "ferrimagnetic", "kind_of_order_is_decided_in_this_method": false}, "notes_on_the_results": {"notes": ["At V2, a coarser mesh of k-points changes the gradient by 8%.", "At V5, a coarser mesh of k-points changes the gradient by 16%.", "At V6, a coarser mesh of k-points changes the gradient by 11%.", "By Löwdin's projections, V2's d orbitals hold 3.98 electrons, and dxy + dx²−y² − (dxz + dyz)/2 − dz² is +0.19, with z along the axis of Vzz; V3's d orbitals hold 4.10 electrons, and dxy + dx²−y² − (dxz + dyz)/2 − dz² is 0.00, with z along the axis of Vzz; V4's d orbitals hold 4.11 electrons, and dxy + dx²−y² − (dxz + dyz)/2 − dz² is +0.01, with z along the axis of Vzz. These counts move charge from anions to cations, so they compare only between sites with like neighbours, and to about 0.03 electron. A positive imbalance makes Vzz more positive, but uneven p orbitals, which aren't counted, often outweigh it.", "At Mo, Fe1 and Fe2, a coarser mesh of k-points may change the gradient by up to a quarter, or by 0.04 × 10²¹ V/m² where it is small.", "Where the asymmetry is near 1, Vzz's sign and axis say little.", "The remaining notes are on the crystal's structure and ground state.", "The magnetic order is undecided, since the lowest states are too close to rank with confidence."]}, "run_times": {"this_property": ["r²SCAN single point with electric field gradients, 2 runs (20 atoms, spin-polarised): 65 s (392 k-points) and 88 s (726 k-points) on 16 vCPUs (AMD EPYC).", "r²SCAN single point (20 atoms, 1,024 k-points, spin-polarised): 3.0 min on 16 vCPUs (AMD EPYC).", "Together these used 90 vCPU-minutes."]}}